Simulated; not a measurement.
{"formula": "Cs2HgTeBr6", "space_group": "Fm-3m", "property": "optical response and colour of a metal", "method": {"name": "r²SCAN+rVV10", "program": "dft", "known_error": "In our tests on 21 metals, its reflectance near 633 nm missed the measured one by 4 percentage points in the median, but by 19 to 28 in copper, TiN and AuAl₂, and in an earlier test by 38 in VN."}, "notes": ["The spectrum is that of independent particles, without local fields or spin–orbit coupling. The free electrons' damping isn't calculated, but taken as 0.1 eV. The transitions between bands are smeared by 0.1 eV, and their lifetimes, which would smooth peaks and dips, are left out.", "A reflectance is a flat surface's at normal incidence, and the colour is that of its mirror reflection in daylight. They and ε are means over polarisations. The film is free-standing and has that mean ε, and the sunlight is AM1.5G. The sphere is far smaller than the wavelength, and a value for a range is a mean over photon energy. The dip is the lowest clear local minimum from 390 to 750 nm, and its place is only rough."], "caution": "Some of these results are doubtful; see the notes after them.", "structure": {"cell": {"a": 11.401}, "sites": [["Cs", "8c", 0.25, 0.25, 0.25], ["Hg", "4a", 0, 0, 0], ["Te", "4b", 0.5, 0.5, 0.5], ["Br", "24e", 0.2557, 0, 0]], "relaxed_in": "r²SCAN+rVV10", "starting_structure": "a calculated one from the Open Quantum Materials Database"}, "values": {"unscreened_plasma_energy_of_free_electrons_eV": null, "lowest_plasmon_eV": null, "interband_onset_eV": null, "reflectance_percent": {"450 nm": 25, "550 nm": 27, "633 nm": 61, "650 nm": 63}, "permittivity_at_633_nm": {"ε1": -3.8, "ε2": 2.9}, "dip_in_reflectance": {"wavelength_nm": 520, "reflectance_percent": 5}, "interband_ε2": {"0.5 eV": 28, "0.75 eV": 22, "1 eV": 20, "1.25 eV": 20, "1.5 eV": 16, "2 eV": 2.5, "3 eV": 2.7, "5 eV": 1.2}, "plasmonic_quality_−ε1/ε2_at_633_nm": 1.3, "colour_CIELAB": {"L*": 63, "a*": 39, "b*": 18, "C*": 43}, "sunlight_absorbed_by_an_opaque_piece_percent": 55, "daylight_through_a_10_nm_film_percent": 82, "absorption_of_a_small_sphere_in_water_um2_per_um3": {"400 to 700 nm": 35, "700 to 1350 nm": 9.1}, "mean_interband_ε2_from_800_to_2500_nm": 21}, "ground_state": {"method": "r²SCAN+rVV10", "program": "dft", "energy_above_hull_meV_per_atom": 95, "magnetic_order": "none"}, "notes_on_the_results": {"notes": ["In this method it is a semimetal, whose few free carriers depend on how the Fermi level is smeared. Their plasma energy comes out about 0.7 eV, which is too rough to count as a value, and the plasmon gets none either.", "Up to 8 eV, the mean ε₂ of the transitions between bands has local peaks of 28 at 0.6 eV, 4.7 at 2.7 eV and 4.5 at 3.4 eV. It is already over 1 at 0.3 eV, the lowest energy that is looked at, so no onset is given.", "Between 0.5 and 5 eV, a small sphere of it in water absorbs with its most prominent peak at 2.03 eV, where its cross-section for each volume is 86 μm² per μm³ and ε is −2.9 + 2.3i. The sphere's plasmon needs ε₁ near −3.5 and a small ε₂."]}, "run_times": {"this_property": ["r²SCAN+rVV10 single point with independent-particle optics (10 atoms, 6×6×6 k-mesh, 148 bands, k·p interpolation between the k-points): 90 s on 4 vCPUs (Intel Xeon)."]}}